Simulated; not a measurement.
{"series": "Ions by the loss of F from SnFX, in the gas", "what_changes": "the ligand X", "about": "These values are gathered from the members' own records, and the series may have further members that aren't given here. A pair of members is compared in the methods that have both. The methods disagree on it if two put it in opposite orders, each by more than any stated margin, and it's otherwise too close to tell if one is within that margin. Signs are counted likewise. A percentage is null where the mean size is within the margin. Agreement between methods doesn't show that they're right.", "quantities": [{"quantity": "the threshold at 0 K of dissociative attachment, with the electron on what is lost, in eV", "methods_and_checks": ["A threshold is the least energy that an electron has to bring for the parts at rest, with no barrier or resonance calculated, and a negative one means that the step gives out energy. Single points in PySCF, in a triple-zeta basis with diffuse functions (quadruple zeta for CCSD(T)), on ωB97X-D3(BJ) structures, with a shared spin–orbit shift and, unless the value is vertical, zero-point energy. A member may never have been made. Each ion has the lowest form that any start reached. Other isomers weren't searched for, and may lie lower. Thresholds of attachment aren't checked against measurements."], "members": [{"member": "e⁻ + SnHF → SnH + F⁻ (X = H)", "ωB97M-V": 1.58, "PBE0-D3(BJ)": 1.58, "r²SCAN-D4": 1.66, "B2GP-PLYP-D3(BJ)": 1.55, "CCSD(T)": 1.6}, {"member": "e⁻ + SnMeF → SnMe + F⁻ (X = Me)", "ωB97M-V": 1.75, "PBE0-D3(BJ)": 1.74, "r²SCAN-D4": 1.82, "B2GP-PLYP-D3(BJ)": 1.71, "CCSD(T)": 1.76}, {"member": "e⁻ + SnF2 → SnF + F⁻ (X = F)", "ωB97M-V": 1.88, "PBE0-D3(BJ)": 1.88, "r²SCAN-D4": 1.97, "B2GP-PLYP-D3(BJ)": 1.85, "CCSD(T)": 1.92}, {"member": "e⁻ + SnFCl → SnCl + F⁻ (X = Cl)", "ωB97M-V": 1.74, "PBE0-D3(BJ)": 1.74, "r²SCAN-D4": 1.83, "B2GP-PLYP-D3(BJ)": 1.71, "CCSD(T)": 1.77}, {"member": "e⁻ + SnFBr → SnBr + F⁻ (X = Br)", "ωB97M-V": 1.69, "PBE0-D3(BJ)": 1.69, "r²SCAN-D4": 1.78, "B2GP-PLYP-D3(BJ)": 1.66, "CCSD(T)": 1.72}, {"member": "e⁻ + SnFI → SnI + F⁻ (X = I)", "ωB97M-V": 1.61, "PBE0-D3(BJ)": 1.61, "r²SCAN-D4": 1.7, "B2GP-PLYP-D3(BJ)": 1.57, "CCSD(T)": 1.63}, {"member": "e⁻ + SnF(NH2) → Sn(NH2) + F⁻ (X = NH2, amido)", "ωB97M-V": 1.9, "PBE0-D3(BJ)": 1.88, "r²SCAN-D4": 1.96, "B2GP-PLYP-D3(BJ)": 1.86, "CCSD(T)": 1.91}, {"member": "e⁻ + SnF(hmds) → Sn(hmds) + F⁻ (X = hmds, bis(trimethylsilyl)amido)", "ωB97M-V": 1.94, "PBE0-D3(BJ)": 1.89, "r²SCAN-D4": 2.0, "B2GP-PLYP-D3(BJ)": 1.88}, {"member": "e⁻ + SnF(OH) → Sn(OH) + F⁻ (X = OH, hydroxo)", "ωB97M-V": 1.98, "PBE0-D3(BJ)": 1.97, "r²SCAN-D4": 2.05, "B2GP-PLYP-D3(BJ)": 1.94, "CCSD(T)": 2.0}, {"member": "e⁻ + SnF(dmamp) → Sn(dmamp) + F⁻ (X = dmamp, 1-dimethylamino-2-methyl-2-propoxo)", "ωB97M-V": 2.2, "PBE0-D3(BJ)": 2.1, "r²SCAN-D4": 2.21, "B2GP-PLYP-D3(BJ)": 2.12}], "agreement": {"margin": 0.05, "all methods": {"on_each_member's_sign": {"agree": 10, "disagree": 0}, "on_each_pair's_order": {"agree": 37, "disagree": 0, "too_close_to_tell": 8}}, "PBE0-D3(BJ) against ωB97M-V": {"on_each_member's_sign": {"agree": 10, "disagree": 0}, "on_each_pair's_order": {"agree": 37, "disagree": 0, "too_close_to_tell": 8}, "mean_difference": -0.019, "mean_absolute_difference_as_percent_of_the_mean_size": 1.0, "mean_absolute_difference_in_changes_between_members_as_percent_of_their_mean_size": 13.9}, "r²SCAN-D4 against ωB97M-V": {"on_each_member's_sign": {"agree": 10, "disagree": 0}, "on_each_pair's_order": {"agree": 37, "disagree": 0, "too_close_to_tell": 8}, "mean_difference": 0.071, "mean_absolute_difference_as_percent_of_the_mean_size": 3.9, "mean_absolute_difference_in_changes_between_members_as_percent_of_their_mean_size": 11.5}, "B2GP-PLYP-D3(BJ) against ωB97M-V": {"on_each_member's_sign": {"agree": 10, "disagree": 0}, "on_each_pair's_order": {"agree": 37, "disagree": 0, "too_close_to_tell": 8}, "mean_difference": -0.042, "mean_absolute_difference_as_percent_of_the_mean_size": 2.3, "mean_absolute_difference_in_changes_between_members_as_percent_of_their_mean_size": 7.4}, "CCSD(T) against ωB97M-V": {"on_each_member's_sign": {"agree": 8, "disagree": 0}, "on_each_pair's_order": {"agree": 23, "disagree": 0, "too_close_to_tell": 5}, "mean_difference": 0.0225, "mean_absolute_difference_as_percent_of_the_mean_size": 1.3, "mean_absolute_difference_in_changes_between_members_as_percent_of_their_mean_size": 7.0}}}, {"quantity": "the threshold at 0 K of dissociative ionisation, in eV", "methods_and_checks": ["A threshold is the least energy that an electron has to bring for the parts at rest, with no barrier or resonance calculated, and a negative one means that the step gives out energy. Single points in PySCF, in a triple-zeta basis with diffuse functions (quadruple zeta for CCSD(T)), on ωB97X-D3(BJ) structures, with a shared spin–orbit shift and, unless the value is vertical, zero-point energy. A member may never have been made. Each ion has the lowest form that any start reached. Other isomers weren't searched for, and may lie lower. The check that follows covers only the members that are marked as within it. On 16 measured thresholds of dissociative ionisation (of halomethanes, three hydrides and three carbonyls), ωB97M-V is off by a mean of 0.25 eV (2.1%), which passes the limit of 3% that was set beforehand, as do its trends."], "members": [{"member": "e⁻ + SnHF → SnH⁺ + F + 2 e⁻ (X = H)", "ωB97M-V": 12.19, "PBE0-D3(BJ)": 12.16, "r²SCAN-D4": 12.41, "B2GP-PLYP-D3(BJ)": 12.17, "CCSD(T)": 12.25}, {"member": "e⁻ + SnMeF → SnMe⁺ + F + 2 e⁻ (X = Me)", "ωB97M-V": 11.81, "PBE0-D3(BJ)": 11.73, "r²SCAN-D4": 11.98, "B2GP-PLYP-D3(BJ)": 11.78, "CCSD(T)": 11.88}, {"member": "e⁻ + SnF2 → SnF⁺ + F + 2 e⁻ (X = F)", "ωB97M-V": 12.44, "PBE0-D3(BJ)": 12.38, "r²SCAN-D4": 12.6, "B2GP-PLYP-D3(BJ)": 12.42, "CCSD(T)": 12.5}, {"member": "e⁻ + SnFCl → SnCl⁺ + F + 2 e⁻ (X = Cl)", "ωB97M-V": 12.23, "PBE0-D3(BJ)": 12.15, "r²SCAN-D4": 12.36, "B2GP-PLYP-D3(BJ)": 12.19, "CCSD(T)": 12.27}, {"member": "e⁻ + SnFBr → SnBr⁺ + F + 2 e⁻ (X = Br)", "ωB97M-V": 12.12, "PBE0-D3(BJ)": 12.02, "r²SCAN-D4": 12.23, "B2GP-PLYP-D3(BJ)": 12.06, "CCSD(T)": 12.15}, {"member": "e⁻ + SnFI → SnI⁺ + F + 2 e⁻ (X = I)", "ωB97M-V": 11.97, "PBE0-D3(BJ)": 11.85, "r²SCAN-D4": 12.05, "B2GP-PLYP-D3(BJ)": 11.86, "CCSD(T)": 11.95}, {"member": "e⁻ + SnF(NH2) → Sn(NH2)⁺ + F + 2 e⁻ (X = NH2, amido)", "ωB97M-V": 11.82, "PBE0-D3(BJ)": 11.73, "r²SCAN-D4": 11.95, "B2GP-PLYP-D3(BJ)": 11.77, "CCSD(T)": 11.86}, {"member": "e⁻ + SnF(hmds) → Sn(hmds)⁺ + F + 2 e⁻ (X = hmds, bis(trimethylsilyl)amido)", "ωB97M-V": 11.0, "PBE0-D3(BJ)": 10.81, "r²SCAN-D4": 11.02, "B2GP-PLYP-D3(BJ)": 10.89}, {"member": "e⁻ + SnF(OH) → Sn(OH)⁺ + F + 2 e⁻ (X = OH, hydroxo)", "ωB97M-V": 12.0, "PBE0-D3(BJ)": 11.93, "r²SCAN-D4": 12.13, "B2GP-PLYP-D3(BJ)": 11.96, "CCSD(T)": 12.06}, {"member": "e⁻ + SnF(dmamp) → Sn(dmamp)⁺ + F + 2 e⁻ (X = dmamp, 1-dimethylamino-2-methyl-2-propoxo)", "ωB97M-V": 10.86, "PBE0-D3(BJ)": 10.66, "r²SCAN-D4": 10.88, "B2GP-PLYP-D3(BJ)": 10.71}], "agreement": {"margin": 0.05, "all methods": {"on_each_member's_sign": {"agree": 10, "disagree": 0}, "on_each_pair's_order": {"agree": 42, "disagree": 0, "too_close_to_tell": 3}}, "PBE0-D3(BJ) against ωB97M-V": {"on_each_member's_sign": {"agree": 10, "disagree": 0}, "on_each_pair's_order": {"agree": 42, "disagree": 0, "too_close_to_tell": 3}, "mean_difference": -0.102, "mean_absolute_difference_as_percent_of_the_mean_size": 0.9, "mean_absolute_difference_in_changes_between_members_as_percent_of_their_mean_size": 10.8}, "r²SCAN-D4 against ωB97M-V": {"on_each_member's_sign": {"agree": 10, "disagree": 0}, "on_each_pair's_order": {"agree": 42, "disagree": 0, "too_close_to_tell": 3}, "mean_difference": 0.117, "mean_absolute_difference_as_percent_of_the_mean_size": 1.0, "mean_absolute_difference_in_changes_between_members_as_percent_of_their_mean_size": 12.9}, "B2GP-PLYP-D3(BJ) against ωB97M-V": {"on_each_member's_sign": {"agree": 10, "disagree": 0}, "on_each_pair's_order": {"agree": 42, "disagree": 0, "too_close_to_tell": 3}, "mean_difference": -0.063, "mean_absolute_difference_as_percent_of_the_mean_size": 0.5, "mean_absolute_difference_in_changes_between_members_as_percent_of_their_mean_size": 8.8}, "CCSD(T) against ωB97M-V": {"on_each_member's_sign": {"agree": 8, "disagree": 0}, "on_each_pair's_order": {"agree": 25, "disagree": 0, "too_close_to_tell": 3}, "mean_difference": 0.0425, "mean_absolute_difference_as_percent_of_the_mean_size": 0.4, "mean_absolute_difference_in_changes_between_members_as_percent_of_their_mean_size": 11.9}}}, {"quantity": "the threshold at 0 K of dissociative attachment, with the electron on what remains, in eV", "methods_and_checks": ["A threshold is the least energy that an electron has to bring for the parts at rest, with no barrier or resonance calculated, and a negative one means that the step gives out energy. Single points in PySCF, in a triple-zeta basis with diffuse functions (quadruple zeta for CCSD(T)), on ωB97X-D3(BJ) structures, with a shared spin–orbit shift and, unless the value is vertical, zero-point energy. A member may never have been made. Each ion has the lowest form that any start reached. Other isomers weren't searched for, and may lie lower. Thresholds of attachment aren't checked against measurements."], "members": [{"member": "e⁻ + SnHF → SnH⁻ + F (X = H)", "ωB97M-V": 3.84, "PBE0-D3(BJ)": 3.59, "r²SCAN-D4": 3.63, "B2GP-PLYP-D3(BJ)": 3.82, "CCSD(T)": 3.77}, {"member": "e⁻ + SnMeF → SnMe⁻ + F (X = Me)", "ωB97M-V": 4.26, "PBE0-D3(BJ)": 4.02, "r²SCAN-D4": 4.07, "B2GP-PLYP-D3(BJ)": 4.22, "CCSD(T)": 4.18}, {"member": "e⁻ + SnF2 → SnF⁻ + F (X = F)", "ωB97M-V": 4.16, "PBE0-D3(BJ)": 3.94, "r²SCAN-D4": 4.03, "B2GP-PLYP-D3(BJ)": 4.16, "CCSD(T)": 4.15}, {"member": "e⁻ + SnFCl → SnCl⁻ + F (X = Cl)", "ωB97M-V": 3.77, "PBE0-D3(BJ)": 3.58, "r²SCAN-D4": 3.67, "B2GP-PLYP-D3(BJ)": 3.76, "CCSD(T)": 3.75}, {"member": "e⁻ + SnFBr → SnBr⁻ + F (X = Br)", "ωB97M-V": 3.65, "PBE0-D3(BJ)": 3.47, "r²SCAN-D4": 3.57, "B2GP-PLYP-D3(BJ)": 3.65, "CCSD(T)": 3.62}, {"member": "e⁻ + SnFI → SnI⁻ + F (X = I)", "ωB97M-V": 3.47, "PBE0-D3(BJ)": 3.3, "r²SCAN-D4": 3.4, "B2GP-PLYP-D3(BJ)": 3.49, "CCSD(T)": 3.45}, {"member": "e⁻ + SnF(NH2) → Sn(NH2)⁻ + F (X = NH2, amido)", "ωB97M-V": 4.72, "PBE0-D3(BJ)": 4.48, "r²SCAN-D4": 4.57, "B2GP-PLYP-D3(BJ)": 4.7, "CCSD(T)": 4.66}, {"member": "e⁻ + SnF(hmds) → Sn(hmds)⁻ + F (X = hmds, bis(trimethylsilyl)amido)", "ωB97M-V": 4.2, "PBE0-D3(BJ)": 3.98, "r²SCAN-D4": 4.06, "B2GP-PLYP-D3(BJ)": 4.18}, {"member": "e⁻ + SnF(OH) → Sn(OH)⁻ + F (X = OH, hydroxo)", "ωB97M-V": 4.52, "PBE0-D3(BJ)": 4.29, "r²SCAN-D4": 4.37, "B2GP-PLYP-D3(BJ)": 4.51, "CCSD(T)": 4.48}, {"member": "e⁻ + SnF(dmamp) → Sn(dmamp)⁻ (rearranged) + F (X = dmamp, 1-dimethylamino-2-methyl-2-propoxo)", "note": "Sn(dmamp)⁻ has 1 stretched or broken Sn–N bond (5.06 Å). So this value isn't comparable with an intact ion's.", "ωB97M-V": 5.11, "PBE0-D3(BJ)": 4.85, "r²SCAN-D4": 4.94, "B2GP-PLYP-D3(BJ)": 5.14}], "agreement": {"margin": 0.05, "all methods": {"on_each_member's_sign": {"agree": 10, "disagree": 0}, "on_each_pair's_order": {"agree": 41, "disagree": 0, "too_close_to_tell": 4}}, "PBE0-D3(BJ) against ωB97M-V": {"on_each_member's_sign": {"agree": 10, "disagree": 0}, "on_each_pair's_order": {"agree": 42, "disagree": 0, "too_close_to_tell": 3}, "mean_difference": -0.22, "mean_absolute_difference_as_percent_of_the_mean_size": 5.3, "mean_absolute_difference_in_changes_between_members_as_percent_of_their_mean_size": 5.9}, "r²SCAN-D4 against ωB97M-V": {"on_each_member's_sign": {"agree": 10, "disagree": 0}, "on_each_pair's_order": {"agree": 41, "disagree": 0, "too_close_to_tell": 4}, "mean_difference": -0.139, "mean_absolute_difference_as_percent_of_the_mean_size": 3.3, "mean_absolute_difference_in_changes_between_members_as_percent_of_their_mean_size": 9.0}, "B2GP-PLYP-D3(BJ) against ωB97M-V": {"on_each_member's_sign": {"agree": 10, "disagree": 0}, "on_each_pair's_order": {"agree": 43, "disagree": 0, "too_close_to_tell": 2}, "mean_difference": -0.007, "mean_absolute_difference_as_percent_of_the_mean_size": 0.4, "mean_absolute_difference_in_changes_between_members_as_percent_of_their_mean_size": 3.9}, "CCSD(T) against ωB97M-V": {"on_each_member's_sign": {"agree": 8, "disagree": 0}, "on_each_pair's_order": {"agree": 26, "disagree": 0, "too_close_to_tell": 2}, "mean_difference": -0.0412, "mean_absolute_difference_as_percent_of_the_mean_size": 1.0, "mean_absolute_difference_in_changes_between_members_as_percent_of_their_mean_size": 5.8}}}]}